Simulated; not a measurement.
{"formula": "BaEuZr2O6", "space_group": "P4/mmm", "property": "effective masses", "method": {"name": "r²SCAN without spin–orbit coupling or phonons, as the bare bands' conductivity masses, averaged over each edge's carriers at 300 K", "program": "The DFT code and BoltzTraP2 26.3.1", "known_error": "We have no test on magnets or on bands as narrow as its holes', whose masses depend strongly on the functional, and whose real carriers often hop as small polarons."}, "notes": ["A carrier's mass is the harmonic mean over directions.", "The distance to the next band is the least at one k-point, among the states within 0.1 eV of the edge.", "A density-of-states mass is that of one band with both spins which would hold as many carriers.", "Spin–orbit coupling on its heavy atoms can change the masses markedly.", "The moments are held in their order, which a real crystal may have lost at 300 K. Another order, even of nearly the same energy, can halve or double a heavy mass.", "Values are capped at 50 mₑ. A heavier mass is only rough, and the interpolation's noise can make it far too light.", "r²SCAN puts europium's filled 4f states too high, so the holes here may be theirs where a real crystal's aren't.", "The remaining notes are on the crystal's structure and ground state.", "r²SCAN can make the volume of a compound of divalent Eu 5% too small.", "r²SCAN puts europium's filled 4f states too high, so the real gap may be much wider than r²SCAN's.", "r²SCAN can choose the wrong magnetic order, or give one to a crystal that really has none."], "caution": "Some of these results are doubtful; see the notes after them.", "structure": {"cell": {"a": 4.173, "c": 8.346}, "sites": [["Ba", "1a", 0, 0, 0], ["Eu", "1b", 0, 0, 0.5], ["Zr", "2h", 0.5, 0.5, 0.2538], ["O", "1c", 0.5, 0.5, 0], ["O", "1d", 0.5, 0.5, 0.5], ["O", "4i", 0, 0.5, 0.2577]], "relaxed_in": "r²SCAN", "starting_structure": "a calculated one from the Materials Project"}, "values": {"electron_mass_mₑ": 0.51, "electron_masses_by_direction_mₑ": {"in the ab plane": 0.48, "along c": 0.61}, "electron_density_of_states_mass_mₑ": 0.69, "effective_density_of_conduction_states_at_300_K_per_cm3": 1.4e+19, "conduction_bottom_at": "Γ", "distance_to_the_next_conduction_band_of_its_spin_eV": 0.0, "distance_to_the_conduction_bottom_of_the_other_spin_eV": 0.1, "hole_mass_mₑ": "over 50", "hole_masses_by_direction_mₑ": {"in the ab plane": "over 50", "along c": "over 50"}, "hole_density_of_states_mass_mₑ": 43, "effective_density_of_valence_states_at_300_K_per_cm3": 7.1e+21, "valence_top_at": "Γ", "distance_to_the_next_valence_band_of_its_spin_eV": 0.0, "distance_to_the_valence_top_of_the_other_spin_eV": "over 3"}, "ground_state": {"method": "r²SCAN", "program": "dft", "energy_above_hull_meV_per_atom": 40, "magnetic_order": "ferromagnetic", "kind_of_order_is_decided_in_this_method": false}, "notes_on_the_results": {"notes": ["Holes, whose edge lies at Γ: 63 mₑ in the ab plane and 590 along c, with a harmonic mean of 90. Their density-of-states mass, that of one band with both spins which would hold as many carriers as all their valleys do, is 43.2 mₑ. Two bands of one spin meet at the edge, to within 5 meV. The other spin's edge lies about 3.31 eV lower.", "The gap of these bands, 0.46 eV, is well under HSE06's, 2.40, so their edges may be other states than the real ones, or have other shapes.", "A check of the slopes at some points suggests that the interpolation makes the holes about 8% too heavy.", "The remaining notes are on the crystal's structure and ground state.", "Another structure of this formula, one from the Materials Project in space group P4/mmm too but with its atoms arranged differently, lies 7 meV per atom below the crystal.", "The magnetic order is undecided, since the lowest states are too close to rank with confidence."]}, "run_times": {"this_property": ["r²SCAN single point with band energies, 6 runs (10 atoms, 392 k-points, spin-polarised): from 10 s (bands at 155 k-points) to 40 s (bands at 320 k-points) on 16 vCPUs (Intel Xeon), summing to 2.0 min.", "r²SCAN single point with band energies (10 atoms, 392 k-points, bands at 1 k-point, spin-polarised): 45 s on 4 vCPUs (Intel Xeon).", "BoltzTraP2, band interpolation and Boltzmann transport (10 atoms, 14 bands, 461 irreducible k-points): 30 s on 4 vCPUs (AMD EPYC).", "Together these used 38 vCPU-minutes."]}}